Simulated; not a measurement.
{"reaction": "WCl5(NCO) → WCl5 + NCO", "what": "Loss of NCO from pentachloro(isocyanato)tungsten as a radical, in the gas", "ligands": {"NCO": "isocyanato"}, "about": "Each species is calculated as one uncharged molecule in vacuum, in its lowest form found, whatever its form in a real solid, liquid or vapour. Molecules are chosen to fill series, and some have never been made.", "series": ["Loss of X from WCl5X as a radical, in the gas"], "method": {"program": "Our DFT code, in Gaussian basis sets, with all electrons and scalar relativity (X2C).", "structures": "Shapes, conformers and spins were searched with the learned potential OrbMol-v2. The lowest few of each spin were then relaxed in PBE0-D3(BJ), which also gave the harmonic vibrations. That used x2c-TZVPPall on C and H, and the energies' basis on other atoms.", "energies": "Single points on those structures, each with a search for lower electronic states, in x2c-TZVPPall (quadruple zeta from K on) with added diffuse functions, and with no counterpoise correction. Open shells are unrestricted, and so is a singlet where that lowers it. Each species has the spin that is lowest in ωB97M-V, which is the main method. ωB97M(2) is a double hybrid. Its second-order term can fail badly for a partly filled d shell, above all in the first row.", "CCSD(T)": "On restricted Hartree–Fock orbitals, in x2c-TZVPPall, plus MP2's change on going to x2c-QZVPPall with added diffuse functions. Hf to Hg instead have cc-pwCVTZ-PP and cc-pwCVQZ-PP, with core potentials. The valence is correlated, with any shells just under it, and the rest is frozen. It isn't extrapolated to a complete basis.", "ωB97M-V in PySCF": "A repeat in a second code, PySCF, on the same structures, in def2-TZVPPD, which has core potentials beyond Kr and otherwise no relativity.", "thermal_terms": "An ideal gas at 1 bar, of rigid rotors with PBE0-D3(BJ)'s unscaled harmonic vibrations. The entropy of modes under about 100 cm⁻¹ is damped by Grimme's formula. Only one conformer counts, so entropies and free energies of floppy molecules are rough. All the methods share these terms, and the spin–orbit shift.", "charges_and_bond_orders": "Intrinsic charges and spin populations come from our DFT code's own form of intrinsic atomic orbitals, and bond orders are Wiberg–Mayer indices in similar orbitals.", "spin_orbit_coupling": "Its shift is that of self-consistent two-component PBE0, in a triple-zeta basis with spin–orbit core potentials on heavy atoms. A light degenerate radical has its first-order lowering instead, and a free F, Cl or Br atom has its hydride's shift plus that lowering (an atom's from our DFT code's built-in PBE atom)."}, "check_against_measurements": "This reaction counts as unchecked, as the check had too few cases like it. On 30 measured transition metals' bond enthalpies (nearly all to F, Cl or methyl, and none of them to Zr or Hf), ωB97M-V is off by a mean of 18 kJ/mol (4.8%), and passes the marks that were set beforehand.", "check_of_the_search": "Of 139 random reactions that were searched again, with 2.5 times the effort and other random starts, 0 of 263 species and 2 of 32 saddles came out over 4 kJ/mol lower. The largest fall in a barrier was 41 kJ/mol (13%). The reaction enthalpies moved by a mean of 0.1 kJ/mol (0.04%). That leaves out 1 whose repeat hadn't ended.", "doubts": ["WCl5 has a degenerate ground state, whose spin–orbit lowering (about 13 kJ/mol to first order) is treated only roughly, and may be missed in part or wholly. Every method shares that error."], "products_less_reactants": {"enthalpy_at_298_K_kJ_per_mol": {"ωB97M-V": 219.0, "PBE0-D3(BJ)": 254.8, "r²SCAN-D4": 274.1, "ωB97M(2)": 252.1, "CCSD(T)": 241.4, "ωB97M-V in PySCF": 221.1}, "agreement": "The 6 values agree on its sign. They span 55 kJ/mol, or 25% of ωB97M-V's.", "its_parts_kJ_per_mol": {"ωB97M-V electronic energy": 237.2, "spin–orbit shift": -10.1, "PBE0-D3(BJ) zero-point energy": -10.0, "heating to 298 K": 2.0}, "PBE0-D3(BJ)_entropy_at_298_K_J_per_mol_K": 178, "ωB97M-V_Gibbs_energy_at_1_bar_kJ_per_mol": {"298 K": 166, "500 K": 129, "700 K": 93}, "D3(BJ)_dispersion's_part_of_PBE0's_value_kJ_per_mol": 14.3}, "the_broken_bond_in_PBE0-D3(BJ)": {"ligand": "NCO", "distances_Å": {"W–N": 1.925}, "bond_order": 0.93, "relaxed_force_constant_N_per_m": 367, "ligand's_intrinsic_charge_e": -0.22, "ligand's_Bader_charge_e": -0.45, "electronic_energy_to_part_the_unrelaxed_fragments_kJ_per_mol": 368, "their_relaxation_afterwards_kJ_per_mol": {"the rest": -92, "the ligand": -2}}, "ceilings_on_the_rate": {"method": "A rough ceiling, as no path was searched: the equilibrium constant, times the rate at which the two products would rejoin if every collision of hard spheres 5 Å across did so, and at most kT/h. A barrier to rejoining, a change of spin or the need to line up makes the real rate lower, perhaps by powers of ten. It's the forward rate alone, in the high-pressure limit, so a small molecule at a reactor's pressure can be far slower, and a surface far faster. The rates aren't checked against measurements, and an error of 10 kJ/mol changes one 8-fold at 300 °C. The methods share their entropies, whose error can be tenfold too, and isn't in the spread.", "200 °C": {"log10_of_the_rate_per_s": {"ωB97M-V": -5.0, "PBE0-D3(BJ)": -9.0, "r²SCAN-D4": -11.1, "ωB97M(2)": -8.7, "CCSD(T)": -7.5}, "spread_across_methods_in_powers_of_ten": 6.1, "in_ωB97M-V": {"set_by": "the products' parting", "ΔH_kJ_per_mol": 218, "log10_of_the_prefactor_of_exp(−ΔH/RT)_per_s": 19.0}}, "300 °C": {"log10_of_the_rate_per_s": {"ωB97M-V": -0.8, "PBE0-D3(BJ)": -4.1, "r²SCAN-D4": -5.9, "ωB97M(2)": -3.9, "CCSD(T)": -2.9}, "spread_across_methods_in_powers_of_ten": 5.0, "in_ωB97M-V": {"set_by": "the products' parting", "ΔH_kJ_per_mol": 217, "log10_of_the_prefactor_of_exp(−ΔH/RT)_per_s": 18.9}}, "400 °C": {"log10_of_the_rate_per_s": {"ωB97M-V": 2.1, "PBE0-D3(BJ)": -0.7, "r²SCAN-D4": -2.2, "ωB97M(2)": -0.5, "CCSD(T)": 0.4}, "spread_across_methods_in_powers_of_ten": 4.3, "in_ωB97M-V": {"set_by": "the products' parting", "ΔH_kJ_per_mol": 216, "log10_of_the_prefactor_of_exp(−ΔH/RT)_per_s": 18.9}}}, "species": [{"species": "WCl5(NCO)", "name": "pentachloro(isocyanato)tungsten", "formula": "CCl5NOW", "spin": "singlet", "starts_relaxed": {"by the learned potential": 24, "by DFT, until clearly higher": 1}, "in_PBE0-D3(BJ)": {"bonds_to_the_centre": [{"ligand": "Cl", "count": 5, "distances_Å": {"W–Cl": 2.284}, "bond_order": 0.94, "relaxed_force_constant_N_per_m": 232, "ligand's_intrinsic_charge_e": -0.25}, {"ligand": "NCO", "count": 1, "distances_Å": {"W–N": 1.925}, "bond_order": 0.93, "relaxed_force_constant_N_per_m": 367, "ligand's_intrinsic_charge_e": -0.22}], "angles_degrees": {"Cl–W–Cl": [90, 179], "Cl–W–N": [90, 180]}, "centre's_charge_e": {"intrinsic": 1.43, "Bader": 2.71}, "dipole_moment_D": 0.61, "highest_filled_level_eV": -9.04, "orbital_gap_eV": 4.01, "zero_point_energy_kJ_per_mol": 53.8, "entropy_at_298_K_J_per_mol_K": 461, "strongest_harmonic_infrared_bands_[cm⁻¹,km/mol]": [[372, 338], [395, 198], [640, 38], [1483, 191], [2338, 2578]], "atoms_Å": "W 0.000 0.000 0.000; Cl -1.367 -0.315 -1.803; Cl -1.389 -1.280 1.292; Cl -1.182 1.871 0.584; Cl 1.195 -1.869 -0.566; Cl 1.403 1.284 -1.275; O 2.579 0.601 3.371; C 1.881 0.437 2.462; N 1.154 0.267 1.518"}}, {"species": "WCl5", "name": "tungsten pentachloride", "formula": "Cl5W", "spin": "doublet", "⟨S²⟩_in_ωB97M-V": 0.755, "starts_relaxed": {"by the learned potential": 16, "by DFT, until clearly higher": 6}, "in_PBE0-D3(BJ)": {"bonds_to_the_centre": [{"ligand": "Cl", "count": 2, "distances_Å": {"W–Cl": 2.3}, "bond_order": 0.88, "relaxed_force_constant_N_per_m": 226, "ligand's_intrinsic_charge_e": -0.32}, {"ligand": "Cl", "count": 2, "distances_Å": {"W–Cl": 2.233}, "bond_order": 1.04, "relaxed_force_constant_N_per_m": 250, "ligand's_intrinsic_charge_e": -0.21}, {"ligand": "Cl", "count": 1, "distances_Å": {"W–Cl": 2.219}, "bond_order": 1.07, "relaxed_force_constant_N_per_m": 264, "ligand's_intrinsic_charge_e": -0.18}], "angles_degrees": {"Cl–W–Cl": [89, 91, 116, 122, 177]}, "centre's_charge_e": {"intrinsic": 1.24, "Bader": 2.3}, "centre's_intrinsic_spin_population": 0.86, "dipole_moment_D": 0.67, "highest_filled_level_eV": -6.97, "orbital_gap_eV": 2.32, "zero_point_energy_kJ_per_mol": 17.0, "entropy_at_298_K_J_per_mol_K": 407, "strongest_harmonic_infrared_bands_[cm⁻¹,km/mol]": [[120, 22], [369, 156], [397, 149], [417, 9], [426, 81]], "atoms_Å": "W 0.000 0.000 0.000; Cl 0.737 0.326 -2.154; Cl -2.106 0.159 -0.725; Cl -0.787 -0.233 2.148; Cl 1.057 -1.947 0.122; Cl 0.979 1.917 0.596"}}, {"species": "NCO", "name": "the neutral radical of the isocyanato ligand", "formula": "CNO", "smiles": "[N]=C=O", "spin": "doublet", "⟨S²⟩_in_ωB97M-V": 0.764}], "run_times": ["search over shapes, conformers and spins, with the learned potential OrbMol-v2, 3 runs (3 to 9 atoms): 10 to 44 s each on 4 vCPUs (AMD EPYC).", "PBE0-D3(BJ) relaxations and vibrations, in our DFT code (9 atoms): 574 s on 8 vCPUs (AMD EPYC).", "single points in four functionals, with PBE0's charges and bond orders, in our DFT code (9 atoms): 131 s on 8 vCPUs (AMD EPYC).", "PBE0-D3(BJ) relaxations and vibrations, in our DFT code, 2 runs (3 to 6 atoms): 67 to 1,772 s each on 4 vCPUs (AMD EPYC, Intel Xeon).", "single points in four functionals, with PBE0's charges and bond orders, in our DFT code, 2 runs (3 to 6 atoms): 20 to 186 s each on 4 vCPUs (AMD EPYC).", "PBE0 single points without and with spin–orbit coupling, in our DFT code (9 atoms): 29 s on 8 vCPUs (AMD EPYC).", "CCSD(T) in a triple-zeta basis, and MP2 in a quadruple-zeta one, in our DFT code, 2 runs (6 to 9 atoms): 373 to 639 s each on 16 vCPUs (AMD EPYC).", "PBE0 single points without and with spin–orbit coupling, in our DFT code, 2 runs (3 to 6 atoms): 14 to 89 s each on 4 vCPUs (AMD EPYC).", "CCSD(T) in a triple-zeta basis, and MP2 in a quadruple-zeta one, in our DFT code (3 atoms): 20 s on 4 vCPUs (AMD EPYC).", "PBE0-D3(BJ) single points of the two unrelaxed fragments, in our DFT code (6 atoms): 53 s on 4 vCPUs (AMD EPYC)."]}